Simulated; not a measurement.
{"material": "amorphous SiO₂/largely crystalline HfO₂ with an oxide layer of 75% Nb and 25% Th", "family": "dipole layers between amorphous silica and largely crystalline hafnia", "design": {"dopant": "Nb", "codopant": "Th", "share": 25}, "added_cations_1e14_per_cm2": {"Nb": 5.44, "Th": 1.81}, "method": "Learned potentials made this structure. NEP89 quenched the two films, and PET-MAD relaxed them, and then, with every mass set to 25 u, melted the middle of the stack at 5000 K, held it at 3200 K for 4.5 ps, cooled it to 1400 K in 9 ps and then to 100 K, and relaxed it. r²SCAN at 500 eV (PAW, Γ point, dipole correction) then relaxed it for up to 12 steps, towards 0.12 eV/Å. Atoms tagged 0 stayed where the potentials put them, and those tagged 2 moved as one body. The undoped stacks' and crystalline oxides' values were calculated beforehand in the DFT code, with the same PAW files. A threshold shift is the vacuum step of a blank, which is the same stack with a layer of HfO₂, less this stack's.", "check_against_measurements": "This method missed its check: for six elements, differences between mean shifts were 0.32 V off, where 0.25 was allowed and predicting no change gives 0.44. That supports a large change's direction, and not its size. The other quantities are unchecked. No measured shift was compared for Nb. No measured shift was compared for Th.", "limits": "There is no silicon channel, gate metal or fixed charge, and the layer was put at the interface by hand. The potentials have no explicit long-range electrostatics. PET-MAD's energies favour large dipoles more than r²SCAN's do, so it probably exaggerates differences between layers. The slab's free faces can set its gap. The melt's height is fixed by an assumed volume for each oxide, which the added thickness mostly repeats.", "note": "This is one small glass. Its step scatters from glass to glass by 0.6 to 1.2 V, depending on the layer, so only the mean of many is a prediction. A state's shares are as the DFT code divides it among the atoms, and another division would give other shares.", "zero_of_the_shifts": "The blank only adds HfO₂ to HfO₂, which should shift nothing, yet its vacuum step lies 0.26 ± 0.05 V from that of the stack with no layer, for an unknown cause. So the zero of these shifts is unsure by about that much, and those from the blank were mostly more negative than the measured ones. This layer's mean shift is negative from the blank and positive from the stack with no layer, so the calculation doesn't show which way it moves a threshold.", "threshold_shift_of_all_cells_V": {"mean": -0.131, "standard_error": 0.058, "cells": 126, "mean_from_the_stack_with_no_layer": 0.15}, "r2SCAN": {"vacuum_step_hafnia_less_silica_eV": -2.089, "slab_gap_eV": 2.298, "highest_filled_state_shares": {"Si": 0.08, "O": 0.92, "Hf": 0.0, "Th": 0.0, "Nb": 0.0}, "lowest_empty_state_shares": {"Si": 0.0, "O": 0.31, "Hf": 0.04, "Th": 0.0, "Nb": 0.65}, "threshold_shift_V": -0.053, "largest_force_left_eV_per_angstrom": 0.07, "dopants": {"Nb": {"effective_coordination_number": 5.02, "oxygen_bond_angstrom": 1.937, "share_of_its_oxygens_on_Si": 0.13, "share_of_its_oxygens_on_Hf": 0.77}, "Th": {"effective_coordination_number": 5.01, "oxygen_bond_angstrom": 2.303, "share_of_its_oxygens_on_Si": 0.36, "share_of_its_oxygens_on_Hf": 0.36}}, "Si_O_Si_bridges": 42, "oxygens_on_one_Si": 11, "O_O_bonds": 0}, "structure_from_the_learned_potentials": {"cell_angstrom": [10.5, 10.5, 30.0], "elements": "Si Si O O O Si O Si Si O O Si O O Si O O O O O O Si O O Si Si Si Si O O O Si O O O O Si O Si O O O O O Si O O O Si O O Si O Si O O Si O O O Si O Si O O O O O Si O Si O Hf O Hf O O O O O O O O O Hf Hf Hf Hf O O O O O O O Hf Hf Hf O O O O O Hf Hf O O O O Hf O Hf O O O Hf O Hf Hf O Hf O O Hf O O O O Hf Hf Hf O Hf O O O O O Hf O Hf O O O O Th Th Nb Nb O O O O O O O O O O O O Nb Nb O Nb O Nb O O O O", "tags": "110100111011100001001011010000100110001000000011011111000101111100111011111111111121212121222112112221222221222212122122121212212121112121111222111111111111111111111111111", "positions_angstrom": [[8.156, 5.632, 12.789], [5.899, 7.654, 9.702], [6.332, 1.3, 5.305], [3.313, 9.498, 14.757], [5.314, 8.679, 8.512], [4.929, 1.329, 6.159], [5.057, 2.124, 11.003], [7.483, 4.219, 10.538], [10.078, 0.315, 12.256], [9.841, 3.925, 7.032], [5.915, 4.634, 10.771], [9.922, 3.136, 13.132], [0.246, 3.385, 11.727], [1.359, 10.039, 5.552], [8.41, 9.022, 7.499], [3.289, 8.158, 5.732], [5.456, 6.79, 6.528], [6.559, 6.007, 12.865], [3.045, 9.826, 7.745], [9.927, 9.384, 7.07], [4.806, 6.842, 10.64], [8.284, 3.799, 7.494], [2.482, 2.193, 10.628], [7.56, 2.811, 11.358], [10.483, 0.13, 6.197], [9.107, 7.738, 14.859], [7.74, 1.018, 6.079], [6.879, 6.454, 7.223], [4.402, 2.863, 6.239], [0.426, 1.409, 7.067], [0.24, 0.936, 10.889], [3.821, 6.833, 6.511], [3.861, 0.31, 5.468], [6.316, 0.754, 12.815], [9.603, 3.292, 17.277], [8.003, 7.577, 6.894], [0.567, 2.962, 7.458], [3.082, 6.84, 7.989], [0.869, 2.415, 10.572], [7.867, 2.301, 7.066], [8.279, 9.181, 9.091], [9.19, 0.723, 5.326], [6.716, 6.516, 8.842], [3.444, 5.372, 5.885], [4.472, 10.071, 8.518], [1.948, 3.514, 6.884], [8.71, 4.231, 13.406], [4.022, 10.488, 10.004], [2.856, 9.693, 6.114], [0.038, 7.538, 15.572], [4.082, 5.464, 12.829], [3.136, 5.668, 9.117], [6.736, 8.424, 10.865], [5.309, 5.72, 11.83], [8.104, 3.951, 9.086], [0.556, 2.949, 9.076], [3.469, 4.04, 6.834], [1.993, 5.764, 14.544], [7.447, 10.14, 6.861], [9.405, 1.581, 13.059], [6.521, 1.579, 11.422], [3.532, 0.574, 12.479], [3.565, 5.466, 14.4], [8.395, 5.403, 11.191], [3.98, 4.497, 8.339], [5.157, 0.792, 7.692], [2.198, 5.457, 10.284], [7.045, 0.501, 10.338], [3.704, 1.235, 11.002], [7.414, 4.981, 6.798], [7.824, 9.609, 10.559], [8.956, 9.748, 11.691], [7.676, 6.304, 20.609], [8.921, 9.936, 17.48], [7.595, 1.039, 20.603], [2.341, 7.891, 20.922], [9.295, 2.532, 21.07], [2.772, 1.207, 16.422], [8.758, 5.272, 16.226], [0.066, 1.046, 16.115], [5.88, 5.365, 20.669], [9.426, 10.499, 20.744], [2.352, 9.568, 24.686], [5.914, 7.876, 20.932], [2.349, 2.883, 23.161], [4.279, 8.392, 16.153], [5.849, 8.132, 23.166], [9.437, 9.046, 19.286], [4.1, 6.729, 22.68], [5.92, 2.579, 20.643], [9.351, 9.564, 24.691], [7.599, 9.251, 22.874], [2.349, 1.507, 24.633], [0.642, 7.776, 19.05], [7.685, 4.717, 18.939], [4.102, 0.218, 24.258], [7.407, 9.677, 16.052], [2.232, 3.852, 19.302], [2.35, 6.758, 24.636], [0.6, 9.251, 22.871], [0.603, 6.73, 22.68], [8.198, 1.889, 18.869], [0.6, 4.001, 22.868], [5.85, 2.884, 23.161], [7.601, 0.217, 24.259], [2.347, 4.316, 24.687], [7.598, 6.731, 22.68], [2.27, 5.331, 20.814], [4.099, 1.48, 22.677], [7.6, 5.467, 24.26], [0.602, 1.479, 22.675], [9.35, 2.883, 23.16], [9.33, 7.803, 21.02], [5.851, 4.312, 24.69], [5.688, 0.08, 20.857], [4.099, 5.467, 24.262], [7.601, 1.479, 22.676], [5.656, 3.904, 18.95], [0.601, 5.467, 24.258], [9.35, 6.754, 24.634], [0.65, 1.109, 20.618], [4.1, 4.002, 22.873], [2.378, 10.499, 20.75], [9.35, 8.133, 23.165], [7.632, 1.179, 15.952], [4.103, 9.254, 22.869], [9.35, 1.503, 24.629], [5.77, 9.335, 14.893], [2.351, 8.134, 23.164], [4.025, 1.287, 20.51], [0.601, 0.218, 24.257], [0.493, 5.038, 18.93], [4.085, 6.369, 20.565], [5.518, 2.88, 17.256], [5.849, 9.561, 24.695], [0.729, 10.196, 18.969], [9.351, 4.314, 24.688], [2.374, 2.588, 21.06], [9.442, 3.676, 19.364], [8.111, 7.294, 18.817], [0.559, 6.414, 20.554], [5.851, 1.502, 24.628], [7.601, 4.002, 22.871], [5.847, 6.753, 24.636], [0.356, 3.358, 14.424], [1.11, 9.797, 15.374], [0.566, 4.887, 15.95], [3.755, 2.704, 16.5], [5.607, 9.148, 19.455], [0.644, 10.116, 13.25], [4.052, 10.233, 19.047], [9.357, 5.225, 20.845], [7.436, 9.742, 19.497], [5.904, 8.954, 17.442], [4.281, 6.684, 15.265], [2.278, 3.885, 17.196], [3.846, 3.997, 15.041], [0.639, 2.451, 19.186], [4.801, 1.59, 14.976], [4.125, 7.766, 19.105], [5.904, 5.581, 17.36], [2.286, 9.049, 19.249], [4.787, 0.234, 13.884], [7.793, 7.579, 15.921], [9.068, 1.516, 17.05], [3.974, 4.98, 19.078], [7.595, 6.137, 17.298], [8.924, 6.841, 13.535], [8.891, 9.345, 14.691], [3.762, 2.468, 18.912], [2.575, 8.796, 17.269]]}, "structure_after_r2SCAN": {"cell_angstrom": [10.5, 10.5, 30.0], "elements": "Si Si O O O Si O Si Si O O Si O O Si O O O O O O Si O O Si Si Si Si O O O Si O O O O Si O Si O O O O O Si O O O Si O O Si O Si O O Si O O O Si O Si O O O O O Si O Si O Hf O Hf O O O O O O O O O Hf Hf Hf Hf O O O O O O O Hf Hf Hf O O O O O Hf Hf O O O O Hf O Hf O O O Hf O Hf Hf O Hf O O Hf O O O O Hf Hf Hf O Hf O O O O O Hf O Hf O O O O Th Th Nb Nb O O O O O O O O O O O O Nb Nb O Nb O Nb O O O O", "tags": "110100111011100001001011010000100110001000000011011111000101111100111011111111111121212121222112112221222221222212122122121212212121112121111222111111111111111111111111111", "positions_angstrom": [[8.22, 5.637, 12.742], [5.921, 7.673, 9.703], [6.332, 1.3, 5.305], [3.389, 9.461, 14.628], [5.314, 8.679, 8.512], [4.929, 1.329, 6.159], [5.084, 2.155, 10.93], [7.512, 4.226, 10.533], [10.114, 0.338, 12.226], [9.841, 3.925, 7.032], [5.956, 4.652, 10.765], [9.972, 3.158, 13.103], [0.278, 3.412, 11.7], [1.359, 10.039, 5.552], [8.41, 9.022, 7.499], [3.289, 8.158, 5.732], [5.456, 6.79, 6.528], [6.632, 6.04, 12.841], [3.045, 9.826, 7.745], [9.927, 9.384, 7.07], [4.853, 6.874, 10.667], [8.284, 3.799, 7.494], [2.51, 2.237, 10.579], [7.588, 2.823, 11.36], [10.483, 0.13, 6.197], [9.182, 7.76, 14.75], [7.74, 1.018, 6.079], [6.879, 6.454, 7.223], [4.402, 2.863, 6.239], [0.426, 1.409, 7.067], [0.271, 0.957, 10.863], [3.821, 6.833, 6.511], [3.861, 0.31, 5.468], [6.337, 0.748, 12.728], [9.636, 3.334, 17.127], [8.003, 7.577, 6.894], [0.567, 2.962, 7.458], [3.082, 6.84, 7.989], [0.897, 2.434, 10.556], [7.867, 2.301, 7.066], [8.279, 9.181, 9.091], [9.19, 0.723, 5.326], [6.716, 6.516, 8.842], [3.444, 5.372, 5.885], [4.472, 10.071, 8.518], [1.948, 3.514, 6.884], [8.743, 4.233, 13.372], [4.03, 10.499, 10.002], [2.856, 9.693, 6.114], [0.077, 7.555, 15.523], [4.152, 5.442, 12.802], [3.114, 5.658, 9.103], [6.745, 8.471, 10.864], [5.37, 5.747, 11.812], [8.104, 3.951, 9.086], [0.556, 2.949, 9.076], [3.469, 4.04, 6.834], [2.119, 5.817, 14.552], [7.447, 10.14, 6.861], [9.462, 1.604, 13.049], [6.54, 1.602, 11.354], [3.537, 0.659, 12.447], [3.672, 5.456, 14.369], [8.448, 5.406, 11.152], [3.98, 4.497, 8.339], [5.157, 0.792, 7.692], [2.222, 5.464, 10.304], [7.074, 0.54, 10.264], [3.725, 1.28, 10.956], [7.414, 4.981, 6.798], [7.834, 9.647, 10.543], [8.963, 9.8, 11.674], [7.748, 6.295, 20.422], [8.976, 9.973, 17.318], [7.656, 1.023, 20.418], [2.417, 7.878, 20.736], [9.356, 2.509, 20.894], [2.793, 1.159, 16.266], [8.767, 5.284, 16.08], [0.116, 1.091, 15.962], [5.952, 5.359, 20.513], [9.494, 10.485, 20.548], [2.413, 9.537, 24.496], [5.983, 7.862, 20.755], [2.411, 2.853, 22.971], [4.377, 8.386, 16.024], [5.911, 8.102, 22.977], [9.494, 9.044, 19.087], [4.161, 6.698, 22.491], [5.953, 2.561, 20.489], [9.413, 9.533, 24.501], [7.661, 9.22, 22.684], [2.411, 1.477, 24.443], [0.708, 7.769, 18.871], [7.752, 4.743, 18.786], [4.163, 0.187, 24.068], [7.478, 9.72, 15.867], [2.285, 3.831, 19.127], [2.412, 6.727, 24.446], [0.662, 9.22, 22.681], [0.664, 6.699, 22.49], [8.227, 1.915, 18.705], [0.661, 3.97, 22.678], [5.912, 2.854, 22.971], [7.663, 0.186, 24.069], [2.409, 4.285, 24.498], [7.66, 6.7, 22.49], [2.321, 5.324, 20.635], [4.16, 1.449, 22.487], [7.662, 5.437, 24.07], [0.664, 1.448, 22.485], [9.412, 2.852, 22.971], [9.391, 7.79, 20.835], [5.913, 4.281, 24.5], [5.738, 0.062, 20.675], [4.161, 5.437, 24.072], [7.663, 1.448, 22.486], [5.765, 3.909, 18.778], [0.662, 5.436, 24.069], [9.412, 6.724, 24.444], [0.706, 1.091, 20.422], [4.162, 3.971, 22.683], [2.439, 10.473, 20.562], [9.412, 8.102, 22.975], [7.706, 1.211, 15.764], [4.165, 9.223, 22.68], [9.412, 1.472, 24.44], [5.829, 9.333, 14.768], [2.413, 8.103, 22.974], [4.088, 1.271, 20.31], [0.663, 0.187, 24.067], [0.549, 5.036, 18.748], [4.154, 6.338, 20.378], [5.594, 2.819, 17.154], [5.911, 9.531, 24.505], [0.8, 10.189, 18.766], [9.412, 4.283, 24.498], [2.432, 2.561, 20.876], [9.488, 3.677, 19.2], [8.184, 7.297, 18.635], [0.615, 6.398, 20.366], [5.913, 1.471, 24.438], [7.662, 3.971, 22.681], [5.909, 6.722, 24.446], [0.429, 3.421, 14.368], [1.22, 9.829, 15.29], [0.626, 4.945, 15.879], [3.811, 2.646, 16.409], [5.673, 9.136, 19.283], [0.701, 10.125, 13.183], [4.112, 10.217, 18.855], [9.426, 5.21, 20.683], [7.504, 9.74, 19.338], [5.997, 8.951, 17.301], [4.448, 6.668, 15.189], [2.326, 3.857, 17.056], [3.952, 3.989, 15.007], [0.674, 2.439, 19.006], [4.871, 1.572, 14.919], [4.203, 7.742, 18.92], [5.934, 5.549, 17.248], [2.35, 9.033, 19.082], [4.813, 0.245, 13.789], [7.845, 7.608, 15.771], [9.126, 1.551, 16.878], [4.046, 4.923, 18.936], [7.609, 6.158, 17.119], [9.045, 6.838, 13.44], [8.964, 9.357, 14.546], [3.759, 2.405, 18.694], [2.638, 8.765, 17.122]]}, "run_times": ["melt and quench of 2 cells with the learned potential PET-MAD, 64 runs (171 atoms): 2,318 to 5,538 s each on 4 vCPUs (AMD EPYC, Intel Xeon).", "r²SCAN relaxation, 128 runs (171 atoms): 137 to 704 s each on 16 vCPUs (AMD EPYC, Intel Xeon).", "HSE06 single point, 4 runs (171 atoms): 494 to 1,164 s each on 16 vCPUs (AMD EPYC, Intel Xeon)."]}